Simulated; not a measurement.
{"formula": "ZrTi2Ni4As4", "space_group": "Pm", "property": "relaxed structure and formation energy", "method": {"name": "r²SCAN", "program": "dft", "known_error": "On compounds other than oxides and halides in our tests, it missed measured formation enthalpies by 0.06 eV per atom and volumes by 1.6% on average. Its competing phases and elements may have used any of our builds. Put on one zero, their energies agreed within 0.13 meV per atom in nine of ten, but about one magnetic run in fifty ended in another state."}, "notes": ["A learned potential took the relaxation's first steps, and DFT finished it. No distortion of lower symmetry was looked for, except any that an order of spins or orbitals brings, so the crystal may be unstable against one.", "The hull is built from a list of measured and predicted phases of these elements, in the same method. Most of those were relaxed by a learned potential and then loosely by DFT, which in a few left the potential's cell as it was.", "In our tests the cohesive energies of 22 transition metals missed by 0.4 eV per atom on average, and a compound carries its elements' errors in proportion.", "The states at the Fermi level are averaged over about 0.1 eV.", "A label such as Ti1 counts that element's sites, in the structure's order.", "Our list of phases has no other structure of this formula, so none was compared."], "values": {"formation_energy_eV_per_atom": -0.791, "energy_above_hull_meV_per_atom": 14, "cohesive_energy_eV_per_atom": 4.9, "band_gap_eV": 0.0, "states_at_fermi_level_per_eV_per_atom": 0.21, "unenhanced_sommerfeld_coefficient_mJ_per_K2_per_mol_of_atoms": 0.51, "density_g_per_cm3": 7.25, "volume_Å3_per_atom": 15.01, "magnetic_order": "none", "dimensions_of_bonding": 3, "is_polar": true, "nearest_neighbours_Å": {"Ni–As": 2.33, "Ti–As": 2.49, "Zr–As": 2.69}, "neighbours": {"Zr": "5 As (2 at 2.69, 1 at 2.70 and 2 at 2.79 Å), 6 Ni at 2.73 to 2.98 Å and 2 Ti at 3.29 Å [1 more As at 3.45 Å]", "Ti1": "5 As (2 at 2.65, 1 at 2.69 and 2 at 2.71 Å), 6 Ni at 2.66 to 2.98 Å, 2 Ti at 3.17 and 3.30 Å and 2 Zr at 3.29 Å [1 more As at 3.58 Å]", "Ti2": "5 As (1 at 2.49, 2 at 2.57 and 2 at 2.65 Å), 6 Ni at 2.76 to 3.01 Å and 2 Ti at 3.17 and 3.30 Å [1 more As at 3.49 Å]", "Ni1 and Ni2": "4 As at 2.33 to 2.43 Å, 2 Ni at 2.59 to 2.73 Å, 4 Ti at 2.78 to 2.98 Å and 1 Zr at 2.73 to 2.98 Å [NiAs₄ tetrahedron, angles 94 to 119°]", "Ni3": "4 As (2 at 2.34, 1 at 2.46 and 1 at 2.50 Å), 2 Ni at 2.59 Å, 2 Ti at 2.66 and 3.01 Å and 2 Zr at 2.77 Å [NiAs₄ tetrahedron, angles 103 to 115°]", "Ni4": "4 As (1 at 2.35 and 3 at 2.37 Å), 2 Ni at 2.73 Å, 2 Ti at 2.76 and 2.98 Å and 2 Zr at 2.92 Å", "As1": "4 Ni (2 at 2.34, 1 at 2.41 and 1 at 2.42 Å) and 4 Ti (2 at 2.57 and 2 at 2.71 Å)", "As2": "4 Ni (1 at 2.33, 2 at 2.37 and 1 at 2.43 Å), 4 Ti at 2.65 Å and 1 Zr at 2.70 Å", "As3": "4 Ni (3 at 2.35 and 1 at 2.46 Å), 2 Zr at 2.69 Å and 1 Ti at 2.69 Å", "As4": "4 Ni (1 at 2.37, 2 at 2.41 and 1 at 2.50 Å), 1 Ti at 2.49 Å and 2 Zr at 2.79 Å"}, "shortest_distances_of_other_pairs_Å": {"Zr–Zr": 3.73}, "lowest_mixture_of_other_formulas": [{"formula": "Ti3Ni4As4", "space_group": "Pm", "share_of_atoms": 0.5, "formation_energy_eV_per_atom": -0.76, "structure_is_from": "OQMD"}, {"formula": "Zr2Ni3As3", "space_group": "Pnma", "share_of_atoms": 0.364, "formation_energy_eV_per_atom": -0.861, "structure_is_from": "OQMD"}, {"formula": "TiNiAs", "space_group": "Pnma", "share_of_atoms": 0.136, "formation_energy_eV_per_atom": -0.826, "structure_is_from": "the Materials Project"}], "energy_above_that_mixture_meV_per_atom": 14}, "structure": {"cell": {"a": 6.22, "b": 3.734, "c": 7.109, "beta": 89.92}, "sites": [["Zr", "1a", 0, 0, 0], ["Ti", "1b", 0.0596, 0.5, 0.3778], ["Ti", "1b", 0.5481, 0.5, 0.504], ["Ni", "1a", 0.3826, 0, 0.2506], ["Ni", "1a", 0.8928, 0, 0.6283], ["Ni", "1b", 0.1497, 0.5, 0.7438], ["Ni", "1b", 0.6725, 0.5, 0.131], ["As", "1a", 0.2766, 0, 0.5785], ["As", "1a", 0.7647, 0, 0.3203], ["As", "1b", 0.3024, 0.5, 0.0635], ["As", "1b", 0.7534, 0.5, 0.8044]], "relaxed_in": "r²SCAN", "before_relaxation": {"source": "a calculated one from the Open Quantum Materials Database", "space_group": "Pm", "cell": {"a": 6.241, "b": 3.748, "c": 7.194, "beta": 90.04}, "sites": [["Zr", "1a", 0, 0, 0], ["Ti", "1b", 0.0662, 0.5, 0.3765], ["Ti", "1b", 0.5557, 0.5, 0.5022], ["Ni", "1a", 0.3847, 0, 0.2502], ["Ni", "1a", 0.8962, 0, 0.6263], ["Ni", "1b", 0.1541, 0.5, 0.7438], ["Ni", "1b", 0.6722, 0.5, 0.1295], ["As", "1a", 0.2842, 0, 0.5785], ["As", "1a", 0.7695, 0, 0.3192], ["As", "1b", 0.3033, 0.5, 0.062], ["As", "1b", 0.7539, 0.5, 0.8037]]}}, "notes_on_the_results": {"notes": ["Through its 5 As, Zr shares edges with 2 Zr, 2 Ti and 6 Ni, and corners with 4 Ti and 8 Ni. Through its 5 As, Ti1 shares edges with 2 Zr, 4 Ti and 6 Ni, and corners with 4 Ti (Ti–As–Ti 136 to 141°) and 8 Ni. Through its 5 As, Ti2 shares edges with 4 Ti and 6 Ni, and corners with 4 Zr, 4 Ti (Ti–As–Ti 136 to 141°) and 8 Ni. Through their 4 As, Ni1 and Ni2 each share edges with 1 Zr, 4 Ti and 2 Ni, and corners with 3 Zr, 2 Ti and 8 Ni (Ni–As–Ni 102 to 128°). Through its 4 As, Ni3 shares edges with 2 Zr, 2 Ti and 2 Ni, and corners with 6 Ti and 8 Ni (Ni–As–Ni 106 to 127°). Through its 4 As, Ni4 shares edges with 2 Zr, 2 Ti and 2 Ni, and corners with 2 Zr, 6 Ti and 8 Ni (Ni–As–Ni 104 to 128°).", "The formation energy is relative to ω-Zr (lower in r²SCAN than its usual form), ω-Ti (lower in r²SCAN than its usual form), ferromagnetic fcc Ni and black As (not its usual form).", "No lower state came from starting with parallel or opposed spins.", "It has no gap, as the valence and conduction bands overlap, by at least 0.27 eV."]}, "run_times": {"relaxation_and_ground_state": ["The learned potential PET-OMat, first guess at the structure, which DFT may not use (11 atoms): 7 s on 4 vCPUs (Intel Xeon).", "r²SCAN single point, 5 runs (11 atoms): from 25 s (60 k-points, spin-polarised) to 33 s (224 k-points, light settings) on 4 vCPUs (AMD EPYC), summing to 2.2 min.", "r²SCAN single point, 9 runs: from 17 s (11 atoms, 200 k-points, spin-polarised, light settings) to 63 s (22 atoms, 112 k-points, spin-polarised, light settings) on 16 vCPUs, summing to 4.8 min.", "r²SCAN relaxation (11 atoms, 216 k-points, 5 steps): 19 s on 16 vCPUs (AMD EPYC).", "r²SCAN single point with band energies, 2 runs (11 atoms, 280 k-points): 25 s (bands at 378 k-points) and 86 s (bands at 1,245 k-points) on 16 vCPUs (AMD EPYC).", "r²SCAN single point with band energies (11 atoms, 280 k-points, bands at 10 k-points): 40 s on 4 vCPUs (AMD EPYC).", "Together these used 2.1 vCPU-hours."]}}